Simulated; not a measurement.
{"series": "exchange with a surface group, as the face changes (reaction: Si₂H₆(g) + H* → Si₂H₅* + H₂(g); crystal: Si; cover of the other sites: H)", "what_changes": "the face", "about": "These values are gathered from the members' own records, and the series may have further members that aren't given here. A pair of members is compared in the methods that have both. The methods disagree on it if two put it in opposite orders, each by more than any stated margin, and it's otherwise too close to tell if one is within that margin. Signs are counted likewise. A percentage is null where the mean size is within the margin. Agreement between methods doesn't show that they're right.", "quantities": [{"quantity": "the barrier from the lowest earlier minimum on the surface to the saddle, in eV", "methods_and_checks": ["Plane-wave PAW DFT on slabs in the DFT code, with no zero-point terms. A learned potential proposed the structures, r²SCAN+rVV10 converged them, and any other method is a single point on those. This sort of step hasn't been checked against measurements. Where 17 of our saddles' energies from the gas were set against experiments, mostly for small molecules on silicon and metals, r²SCAN+rVV10 was off by 0.38 eV on average (70% of their mean size), and too low in 16. On the same structures the error was 0.30 eV (55%) in rev-vdW-DF2, 0.28 eV (51%) in RPBE. RPBE has no dispersion term, so can put a state that dispersion binds, as it does a large adsorbed molecule, far too high. The methods' agreement is therefore also counted without it. A value “on a cluster” is a hybrid's on the slab, corrected to the named method on a cluster that is cut from it, and so isn't independent of that hybrid's."], "members": [{"member": "(001)-2×1 with rebonded SB steps, at a surface Si atom that is rebonded to a step", "r²SCAN+rVV10": 2.14, "CCSD(T) on a cluster": 2.37, "HSE06-D3(BJ)": 2.2, "rev-vdW-DF2": 2.06, "RPBE": 1.88, "ωB97M-V": 2.3}, {"member": "(001)-2×1 with unrebonded SB steps, at a surface Si atom at a step's edge", "r²SCAN+rVV10": 2.11, "CCSD(T) on a cluster": 2.29, "HSE06-D3(BJ)": 2.13, "rev-vdW-DF2": 2.01, "RPBE": 2.04, "ωB97M-V": 2.22}, {"member": "(001)-2×1, at a surface Si atom", "r²SCAN+rVV10": 2.18, "CCSD(T) on a cluster": 2.4, "HSE06-D3(BJ)": 2.25, "rev-vdW-DF2": 2.08, "RPBE": 1.91, "ωB97M-V": 2.33}, {"member": "(110), at a surface Si atom", "r²SCAN+rVV10": 2.11, "CCSD(T) on a cluster": 2.28, "HSE06-D3(BJ)": 2.13, "rev-vdW-DF2": 2.02, "RPBE": 2.09, "ωB97M-V": 2.2}], "agreement": {"margin": 0.03, "all methods but CCSD(T) on a cluster and RPBE": {"on_each_member's_sign": {"agree": 4, "disagree": 0}, "on_each_pair's_order": {"agree": 2, "disagree": 0, "too_close_to_tell": 4}}, "all methods": {"on_each_member's_sign": {"agree": 4, "disagree": 0}, "on_each_pair's_order": {"agree": 0, "disagree": 4, "too_close_to_tell": 2}}, "HSE06-D3(BJ) against r²SCAN+rVV10": {"on_each_member's_sign": {"agree": 4, "disagree": 0}, "on_each_pair's_order": {"agree": 3, "disagree": 0, "too_close_to_tell": 3}, "mean_difference": 0.0425, "mean_absolute_difference_as_percent_of_the_mean_size": 2.0, "mean_absolute_difference_in_changes_between_members_as_percent_of_their_mean_size": 79.2}, "rev-vdW-DF2 against r²SCAN+rVV10": {"on_each_member's_sign": {"agree": 4, "disagree": 0}, "on_each_pair's_order": {"agree": 2, "disagree": 0, "too_close_to_tell": 4}, "mean_difference": -0.0925, "mean_absolute_difference_as_percent_of_the_mean_size": 4.3, "mean_absolute_difference_in_changes_between_members_as_percent_of_their_mean_size": 29.2}, "ωB97M-V against r²SCAN+rVV10": {"on_each_member's_sign": {"agree": 4, "disagree": 0}, "on_each_pair's_order": {"agree": 2, "disagree": 0, "too_close_to_tell": 4}, "mean_difference": 0.128, "mean_absolute_difference_as_percent_of_the_mean_size": 6.0, "mean_absolute_difference_in_changes_between_members_as_percent_of_their_mean_size": 104.2}, "CCSD(T) on a cluster against r²SCAN+rVV10": {"on_each_member's_sign": {"agree": 4, "disagree": 0}, "on_each_pair's_order": {"agree": 2, "disagree": 0, "too_close_to_tell": 4}, "mean_difference": 0.2, "mean_absolute_difference_as_percent_of_the_mean_size": 9.4, "mean_absolute_difference_in_changes_between_members_as_percent_of_their_mean_size": 91.7}, "RPBE against r²SCAN+rVV10": {"on_each_member's_sign": {"agree": 4, "disagree": 0}, "on_each_pair's_order": {"agree": 0, "disagree": 2, "too_close_to_tell": 4}, "mean_difference": -0.155, "mean_absolute_difference_as_percent_of_the_mean_size": 7.3, "mean_absolute_difference_in_changes_between_members_as_percent_of_their_mean_size": 391.7}}}, {"quantity": "the largest rise on the whole way from the reactants to the products, any desorption included, in eV", "methods_and_checks": ["Plane-wave PAW DFT on slabs in the DFT code, with no zero-point terms. A learned potential proposed the structures, r²SCAN+rVV10 converged them, and any other method is a single point on those. This sort of step hasn't been checked against measurements. Where 17 of our saddles' energies from the gas were set against experiments, mostly for small molecules on silicon and metals, r²SCAN+rVV10 was off by 0.38 eV on average (70% of their mean size), and too low in 16. On the same structures the error was 0.30 eV (55%) in rev-vdW-DF2, 0.28 eV (51%) in RPBE. RPBE has no dispersion term, so can put a state that dispersion binds, as it does a large adsorbed molecule, far too high. The methods' agreement is therefore also counted without it. A value “on a cluster” is a hybrid's on the slab, corrected to the named method on a cluster that is cut from it, and so isn't independent of that hybrid's."], "members": [{"member": "(001)-2×1 with rebonded SB steps, at a surface Si atom that is rebonded to a step", "r²SCAN+rVV10": 2.14, "CCSD(T) on a cluster": 2.37, "HSE06-D3(BJ)": 2.2, "rev-vdW-DF2": 2.06, "RPBE": 2.23, "ωB97M-V": 2.3}, {"member": "(001)-2×1 with unrebonded SB steps, at a surface Si atom at a step's edge", "r²SCAN+rVV10": 2.11, "CCSD(T) on a cluster": 2.29, "HSE06-D3(BJ)": 2.13, "rev-vdW-DF2": 2.01, "RPBE": 2.27, "ωB97M-V": 2.22}, {"member": "(001)-2×1, at a surface Si atom", "r²SCAN+rVV10": 2.18, "CCSD(T) on a cluster": 2.4, "HSE06-D3(BJ)": 2.25, "rev-vdW-DF2": 2.08, "RPBE": 2.3, "ωB97M-V": 2.33}, {"member": "(110), at a surface Si atom", "r²SCAN+rVV10": 2.11, "CCSD(T) on a cluster": 2.28, "HSE06-D3(BJ)": 2.13, "rev-vdW-DF2": 2.02, "RPBE": 2.22, "ωB97M-V": 2.2}], "agreement": {"margin": 0.03, "all methods but CCSD(T) on a cluster and RPBE": {"on_each_member's_sign": {"agree": 4, "disagree": 0}, "on_each_pair's_order": {"agree": 2, "disagree": 0, "too_close_to_tell": 4}}, "all methods": {"on_each_member's_sign": {"agree": 4, "disagree": 0}, "on_each_pair's_order": {"agree": 1, "disagree": 1, "too_close_to_tell": 4}}, "HSE06-D3(BJ) against r²SCAN+rVV10": {"on_each_member's_sign": {"agree": 4, "disagree": 0}, "on_each_pair's_order": {"agree": 3, "disagree": 0, "too_close_to_tell": 3}, "mean_difference": 0.0425, "mean_absolute_difference_as_percent_of_the_mean_size": 2.0, "mean_absolute_difference_in_changes_between_members_as_percent_of_their_mean_size": 79.2}, "rev-vdW-DF2 against r²SCAN+rVV10": {"on_each_member's_sign": {"agree": 4, "disagree": 0}, "on_each_pair's_order": {"agree": 2, "disagree": 0, "too_close_to_tell": 4}, "mean_difference": -0.0925, "mean_absolute_difference_as_percent_of_the_mean_size": 4.3, "mean_absolute_difference_in_changes_between_members_as_percent_of_their_mean_size": 29.2}, "ωB97M-V against r²SCAN+rVV10": {"on_each_member's_sign": {"agree": 4, "disagree": 0}, "on_each_pair's_order": {"agree": 2, "disagree": 0, "too_close_to_tell": 4}, "mean_difference": 0.128, "mean_absolute_difference_as_percent_of_the_mean_size": 6.0, "mean_absolute_difference_in_changes_between_members_as_percent_of_their_mean_size": 104.2}, "CCSD(T) on a cluster against r²SCAN+rVV10": {"on_each_member's_sign": {"agree": 4, "disagree": 0}, "on_each_pair's_order": {"agree": 2, "disagree": 0, "too_close_to_tell": 4}, "mean_difference": 0.2, "mean_absolute_difference_as_percent_of_the_mean_size": 9.4, "mean_absolute_difference_in_changes_between_members_as_percent_of_their_mean_size": 91.7}, "RPBE against r²SCAN+rVV10": {"on_each_member's_sign": {"agree": 4, "disagree": 0}, "on_each_pair's_order": {"agree": 2, "disagree": 0, "too_close_to_tell": 4}, "mean_difference": 0.12, "mean_absolute_difference_as_percent_of_the_mean_size": 5.6, "mean_absolute_difference_in_changes_between_members_as_percent_of_their_mean_size": 91.7}}}, {"quantity": "the saddle's energy from the gas, in eV", "methods_and_checks": ["Plane-wave PAW DFT on slabs in the DFT code, with no zero-point terms. A learned potential proposed the structures, r²SCAN+rVV10 converged them, and any other method is a single point on those. This sort of step hasn't been checked against measurements. Where 17 of our saddles' energies from the gas were set against experiments, mostly for small molecules on silicon and metals, r²SCAN+rVV10 was off by 0.38 eV on average (70% of their mean size), and too low in 16. On the same structures the error was 0.30 eV (55%) in rev-vdW-DF2, 0.28 eV (51%) in RPBE. RPBE has no dispersion term, so can put a state that dispersion binds, as it does a large adsorbed molecule, far too high. The methods' agreement is therefore also counted without it. A value “on a cluster” is a hybrid's on the slab, corrected to the named method on a cluster that is cut from it, and so isn't independent of that hybrid's."], "members": [{"member": "(001)-2×1 with rebonded SB steps, at a surface Si atom that is rebonded to a step", "r²SCAN+rVV10": 1.76, "CCSD(T) on a cluster": 1.86, "HSE06-D3(BJ)": 1.64, "rev-vdW-DF2": 1.66, "RPBE": 2.23, "ωB97M-V": 1.77}, {"member": "(001)-2×1 with unrebonded SB steps, at a surface Si atom at a step's edge", "r²SCAN+rVV10": 1.8, "CCSD(T) on a cluster": 1.9, "HSE06-D3(BJ)": 1.68, "rev-vdW-DF2": 1.68, "RPBE": 2.27, "ωB97M-V": 1.8}, {"member": "(001)-2×1, at a surface Si atom", "r²SCAN+rVV10": 1.84, "CCSD(T) on a cluster": 1.92, "HSE06-D3(BJ)": 1.72, "rev-vdW-DF2": 1.73, "RPBE": 2.3, "ωB97M-V": 1.84}, {"member": "(110), at a surface Si atom", "r²SCAN+rVV10": 1.89, "CCSD(T) on a cluster": 2.0, "HSE06-D3(BJ)": 1.8, "rev-vdW-DF2": 1.78, "RPBE": 2.22, "ωB97M-V": 1.91}], "agreement": {"margin": 0.03, "all methods but CCSD(T) on a cluster and RPBE": {"on_each_member's_sign": {"agree": 4, "disagree": 0}, "on_each_pair's_order": {"agree": 5, "disagree": 0, "too_close_to_tell": 1}}, "all methods": {"on_each_member's_sign": {"agree": 4, "disagree": 0}, "on_each_pair's_order": {"agree": 1, "disagree": 2, "too_close_to_tell": 3}}, "HSE06-D3(BJ) against r²SCAN+rVV10": {"on_each_member's_sign": {"agree": 4, "disagree": 0}, "on_each_pair's_order": {"agree": 6, "disagree": 0}, "mean_difference": -0.113, "mean_absolute_difference_as_percent_of_the_mean_size": 6.2, "mean_absolute_difference_in_changes_between_members_as_percent_of_their_mean_size": 20.9}, "rev-vdW-DF2 against r²SCAN+rVV10": {"on_each_member's_sign": {"agree": 4, "disagree": 0}, "on_each_pair's_order": {"agree": 5, "disagree": 0, "too_close_to_tell": 1}, "mean_difference": -0.11, "mean_absolute_difference_as_percent_of_the_mean_size": 6.0, "mean_absolute_difference_in_changes_between_members_as_percent_of_their_mean_size": 14.0}, "ωB97M-V against r²SCAN+rVV10": {"on_each_member's_sign": {"agree": 4, "disagree": 0}, "on_each_pair's_order": {"agree": 5, "disagree": 0, "too_close_to_tell": 1}, "mean_difference": 0.0075, "mean_absolute_difference_as_percent_of_the_mean_size": 0.4, "mean_absolute_difference_in_changes_between_members_as_percent_of_their_mean_size": 16.3}, "CCSD(T) on a cluster against r²SCAN+rVV10": {"on_each_member's_sign": {"agree": 4, "disagree": 0}, "on_each_pair's_order": {"agree": 5, "disagree": 0, "too_close_to_tell": 1}, "mean_difference": 0.0975, "mean_absolute_difference_as_percent_of_the_mean_size": 5.3, "mean_absolute_difference_in_changes_between_members_as_percent_of_their_mean_size": 20.9}, "RPBE against r²SCAN+rVV10": {"on_each_member's_sign": {"agree": 4, "disagree": 0}, "on_each_pair's_order": {"agree": 2, "disagree": 2, "too_close_to_tell": 2}, "mean_difference": 0.432, "mean_absolute_difference_as_percent_of_the_mean_size": 23.7, "mean_absolute_difference_in_changes_between_members_as_percent_of_their_mean_size": 100.0}}}, {"quantity": "the adsorption energy, in eV", "methods_and_checks": ["Plane-wave PAW DFT on slabs in the DFT code, with no zero-point terms. A learned potential proposed the structures, r²SCAN+rVV10 converged them, and any other method is a single point on those. This sort of step hasn't been checked against measurements. Where 17 of our saddles' energies from the gas were set against experiments, mostly for small molecules on silicon and metals, r²SCAN+rVV10 was off by 0.38 eV on average (70% of their mean size), and too low in 16. On the same structures the error was 0.30 eV (55%) in rev-vdW-DF2, 0.28 eV (51%) in RPBE. RPBE has no dispersion term, so can put a state that dispersion binds, as it does a large adsorbed molecule, far too high. The methods' agreement is therefore also counted without it. A value “on a cluster” is a hybrid's on the slab, corrected to the named method on a cluster that is cut from it, and so isn't independent of that hybrid's."], "members": [{"member": "(001)-2×1 with rebonded SB steps, at a surface Si atom that is rebonded to a step", "r²SCAN+rVV10": -0.37, "CCSD(T) on a cluster": -0.51, "HSE06-D3(BJ)": -0.56, "rev-vdW-DF2": -0.39, "RPBE": 0.35, "ωB97M-V": -0.53}, {"member": "(001)-2×1 with unrebonded SB steps, at a surface Si atom at a step's edge", "r²SCAN+rVV10": -0.31, "CCSD(T) on a cluster": -0.39, "HSE06-D3(BJ)": -0.45, "rev-vdW-DF2": -0.32, "RPBE": 0.23, "ωB97M-V": -0.42}, {"member": "(001)-2×1, at a surface Si atom", "r²SCAN+rVV10": -0.34, "CCSD(T) on a cluster": -0.47, "HSE06-D3(BJ)": -0.53, "rev-vdW-DF2": -0.35, "RPBE": 0.39, "ωB97M-V": -0.49}, {"member": "(110), at a surface Si atom", "r²SCAN+rVV10": -0.21, "CCSD(T) on a cluster": -0.28, "HSE06-D3(BJ)": -0.33, "rev-vdW-DF2": -0.24, "RPBE": 0.13, "ωB97M-V": -0.29}], "agreement": {"margin": 0.03, "all methods but CCSD(T) on a cluster and RPBE": {"on_each_member's_sign": {"agree": 4, "disagree": 0}, "on_each_pair's_order": {"agree": 4, "disagree": 0, "too_close_to_tell": 2}}, "all methods": {"on_each_member's_sign": {"agree": 0, "disagree": 4}, "on_each_pair's_order": {"agree": 0, "disagree": 5, "too_close_to_tell": 1}}, "HSE06-D3(BJ) against r²SCAN+rVV10": {"on_each_member's_sign": {"agree": 4, "disagree": 0}, "on_each_pair's_order": {"agree": 4, "disagree": 0, "too_close_to_tell": 2}, "mean_difference": -0.16, "mean_absolute_difference_as_percent_of_the_mean_size": 52.0, "mean_absolute_difference_in_changes_between_members_as_percent_of_their_mean_size": 51.0}, "rev-vdW-DF2 against r²SCAN+rVV10": {"on_each_member's_sign": {"agree": 4, "disagree": 0}, "on_each_pair's_order": {"agree": 4, "disagree": 0, "too_close_to_tell": 2}, "mean_difference": -0.0175, "mean_absolute_difference_as_percent_of_the_mean_size": 5.7, "mean_absolute_difference_in_changes_between_members_as_percent_of_their_mean_size": 13.7}, "ωB97M-V against r²SCAN+rVV10": {"on_each_member's_sign": {"agree": 4, "disagree": 0}, "on_each_pair's_order": {"agree": 4, "disagree": 0, "too_close_to_tell": 2}, "mean_difference": -0.125, "mean_absolute_difference_as_percent_of_the_mean_size": 40.7, "mean_absolute_difference_in_changes_between_members_as_percent_of_their_mean_size": 54.9}, "CCSD(T) on a cluster against r²SCAN+rVV10": {"on_each_member's_sign": {"agree": 4, "disagree": 0}, "on_each_pair's_order": {"agree": 4, "disagree": 0, "too_close_to_tell": 2}, "mean_difference": -0.105, "mean_absolute_difference_as_percent_of_the_mean_size": 34.1, "mean_absolute_difference_in_changes_between_members_as_percent_of_their_mean_size": 51.0}, "RPBE against r²SCAN+rVV10": {"on_each_member's_sign": {"agree": 0, "disagree": 4}, "on_each_pair's_order": {"agree": 0, "disagree": 4, "too_close_to_tell": 2}, "mean_difference": 0.583, "mean_absolute_difference_as_percent_of_the_mean_size": 189.4, "mean_absolute_difference_in_changes_between_members_as_percent_of_their_mean_size": 264.7}}}, {"quantity": "the reaction energy, in eV", "methods_and_checks": ["Plane-wave PAW DFT on slabs in the DFT code, with no zero-point terms. A learned potential proposed the structures, r²SCAN+rVV10 converged them, and any other method is a single point on those. This sort of step hasn't been checked against measurements. Where 17 of our saddles' energies from the gas were set against experiments, mostly for small molecules on silicon and metals, r²SCAN+rVV10 was off by 0.38 eV on average (70% of their mean size), and too low in 16. On the same structures the error was 0.30 eV (55%) in rev-vdW-DF2, 0.28 eV (51%) in RPBE. RPBE has no dispersion term, so can put a state that dispersion binds, as it does a large adsorbed molecule, far too high. The methods' agreement is therefore also counted without it. A value “on a cluster” is a hybrid's on the slab, corrected to the named method on a cluster that is cut from it, and so isn't independent of that hybrid's."], "members": [{"member": "(001)-2×1 with rebonded SB steps, at a surface Si atom that is rebonded to a step", "r²SCAN+rVV10": -0.3, "CCSD(T) on a cluster": -0.34, "HSE06-D3(BJ)": -0.49, "rev-vdW-DF2": -0.36, "RPBE": 0.16, "ωB97M-V": -0.28}, {"member": "(001)-2×1 with unrebonded SB steps, at a surface Si atom at a step's edge", "r²SCAN+rVV10": -0.2, "HSE06-D3(BJ)": -0.4, "rev-vdW-DF2": -0.24, "RPBE": 0.39, "ωB97M-V": -0.2}, {"member": "(001)-2×1, at a surface Si atom", "r²SCAN+rVV10": -0.3, "CCSD(T) on a cluster": -0.34, "HSE06-D3(BJ)": -0.49, "rev-vdW-DF2": -0.36, "RPBE": 0.18, "ωB97M-V": -0.29}, {"member": "(110), at a surface Si atom", "r²SCAN+rVV10": -0.23, "CCSD(T) on a cluster": -0.25, "HSE06-D3(BJ)": -0.4, "rev-vdW-DF2": -0.27, "RPBE": 0.21, "ωB97M-V": -0.2}], "agreement": {"margin": 0.03, "all methods but CCSD(T) on a cluster and RPBE": {"on_each_member's_sign": {"agree": 4, "disagree": 0}, "on_each_pair's_order": {"agree": 4, "disagree": 0, "too_close_to_tell": 2}}, "all methods": {"on_each_member's_sign": {"agree": 0, "disagree": 4}, "on_each_pair's_order": {"agree": 3, "disagree": 0, "too_close_to_tell": 3}}, "HSE06-D3(BJ) against r²SCAN+rVV10": {"on_each_member's_sign": {"agree": 4, "disagree": 0}, "on_each_pair's_order": {"agree": 4, "disagree": 0, "too_close_to_tell": 2}, "mean_difference": -0.188, "mean_absolute_difference_as_percent_of_the_mean_size": 72.8, "mean_absolute_difference_in_changes_between_members_as_percent_of_their_mean_size": 24.3}, "rev-vdW-DF2 against r²SCAN+rVV10": {"on_each_member's_sign": {"agree": 4, "disagree": 0}, "on_each_pair's_order": {"agree": 4, "disagree": 0, "too_close_to_tell": 2}, "mean_difference": -0.05, "mean_absolute_difference_as_percent_of_the_mean_size": 19.4, "mean_absolute_difference_in_changes_between_members_as_percent_of_their_mean_size": 21.6}, "ωB97M-V against r²SCAN+rVV10": {"on_each_member's_sign": {"agree": 4, "disagree": 0}, "on_each_pair's_order": {"agree": 4, "disagree": 0, "too_close_to_tell": 2}, "mean_difference": 0.015, "mean_absolute_difference_as_percent_of_the_mean_size": 5.8, "mean_absolute_difference_in_changes_between_members_as_percent_of_their_mean_size": 27.0}, "RPBE against r²SCAN+rVV10": {"on_each_member's_sign": {"agree": 0, "disagree": 4}, "on_each_pair's_order": {"agree": 3, "disagree": 0, "too_close_to_tell": 3}, "mean_difference": 0.492, "mean_absolute_difference_as_percent_of_the_mean_size": 191.3, "mean_absolute_difference_in_changes_between_members_as_percent_of_their_mean_size": 127.0}, "CCSD(T) on a cluster against r²SCAN+rVV10": {"on_each_member's_sign": {"agree": 3, "disagree": 0}, "on_each_pair's_order": {"agree": 2, "disagree": 0, "too_close_to_tell": 1}, "mean_difference": -0.0333, "mean_absolute_difference_as_percent_of_the_mean_size": 12.0, "mean_absolute_difference_in_changes_between_members_as_percent_of_their_mean_size": 28.6}}}]}